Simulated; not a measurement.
{"formula": "Ta3MoZn8", "space_group": "P3m1", "property": "orbital make-up of the electronic states", "method": {"name": "r²SCAN, with Löwdin's projections of the states", "program": "our DFT code", "known_error": "In our tests on 61 crystals, our DFT code and VASP agreed within 0.05 eV on a centre and 1 point on a share nine times in ten, but another choice of orbitals often changes a share by 10 to 60% of itself, and typically moves a centre by 0.1 eV, or by 0.3 for an early metal's d and 0.7 for a metal's p."}, "notes": ["Our DFT code projects the states on free atoms' orbitals, made orthogonal by Löwdin's method, and our own script averages over energy, so counts and shares are approximate.", "A shell's centre is the mean energy of the middle 80% of its filled states, over all its element's atoms, and its marks are the means around their 10% and 90% points. Its count includes its share of the bonds, so a formally empty shell has one too.", "In our tests against measurement (in arXiv:1505.05245 and arXiv:2007.11150), r²SCAN put the d states of Zn and Cd 1.6 to 3.2 eV too high.", "Energies are from the Fermi level, and states are counted down to −17 eV. A shell may have gaps between its marks, so its centre is a mean and needn't be a level. Weight in a distant band can pull a mark far out, and the centre too.", "Densities of states are of both spins, and are converged to about 5%, except beside narrow peaks and in dips. Those at the Fermi level are averaged over about 0.1 eV, so beside a steep edge they take in its tail.", "The rest of the states lies in shells that aren't named, such as most elements' outer s, or in no orbital, as between the atoms. Most metals' empty p shells aren't projected on, so their neighbours' counts and shares take in part of that weight.", "These states are calculated without spin–orbit coupling, which would split Ta 5d."], "values": {"filled_shells": {"Ta 5d": {"electrons_per_atom": 4.6, "centre_eV": -1.77, "lower_mark_eV": -5.8, "upper_mark_eV": -0.5}, "Mo 4d": {"electrons_per_atom": 5.8, "centre_eV": -1.72, "lower_mark_eV": -4.9, "upper_mark_eV": -0.6}, "Zn 3d": {"electrons_per_atom": 9.9, "centre_eV": -7.59, "lower_mark_eV": -8.3, "upper_mark_eV": -6.9}}, "states_at_the_fermi_level_per_eV_per_atom": 0.37, "mean_states_per_eV_per_atom_in_ranges_from_the_fermi_level": {"−1.5 to 0 eV": 0.77, "−0.3 to 0 eV": 0.22, "0 to 0.3 eV": 0.38, "0 to 1.5 eV": 0.28}, "shares_at_the_fermi_level_percent": {"Ta 5d": 50, "Mo 4d": 19, "Zn 3d": 3, "the rest": 28}, "states_at_the_fermi_level_per_eV_per_atom_of_its_element": {"Ta 5d": 0.74, "Mo 4d": 0.85, "Zn 3d": 0.017}}, "structure": {"cell": {"a": 4.974, "c": 8.012}, "sites": [["Ta", "1a", 0, 0, 0], ["Ta", "1a", 0, 0, 0.3676], ["Ta", "1b", "1/3", "2/3", 0.5085], ["Mo", "1b", "1/3", "2/3", 0.8684], ["Zn", "1c", "2/3", "1/3", 0.4358], ["Zn", "1c", "2/3", "1/3", 0.9359], ["Zn", "3d", 0.4943, 0.5057, 0.1854], ["Zn", "3d", 0.8386, 0.1614, 0.6868]], "relaxed_in": "r²SCAN", "starting_structure": "a guess, made by putting other elements into another crystal's structure, and relaxing or resizing it with learned potentials"}, "ground_state": {"method": "r²SCAN", "program": "our DFT code", "energy_above_hull_meV_per_atom": 0, "magnetic_order": "none"}, "notes_on_the_results": {"notes": ["Within 1.5 eV of the Fermi level the density of states, per eV and atom and averaged over about 0.1 eV, is highest (1.19) at −0.65 eV. It stays above half of that from −1.78 to −0.43 eV, which reaches beyond those 1.5 eV. Within 1.5 eV of the Fermi level it is lowest (0.16) at −0.20 eV."]}, "run_times": {"this_property": ["Our DFT code, r²SCAN single point with density of states (12 atoms, 320 k-points, 1,800-point k-mesh for the density of states): 35 s on 16 vCPUs (AMD EPYC)."]}}